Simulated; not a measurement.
{"formula": "NpOs2Si2", "space_group": "I4/mmm", "property": "relaxed structure and formation energy", "method": {"name": "r²SCAN", "program": "dft", "known_error": "On compounds of Pa to Cm in our tests, with or without rVV10, it missed over 50 measured formation enthalpies by 0.07 to 0.08 eV per atom and 147 volumes by 2.2% on average."}, "notes": ["A learned potential took the relaxation's first steps, and DFT finished it. No distortion of lower symmetry was looked for, except any that an order of spins or orbitals brings, so the crystal may be unstable against one.", "The values with spin–orbit coupling rest on a further run, with no atom moved and the spins started along c. All the others leave it out. With Pa to Cm we haven't tested the coupling's effect on the formation energy, which can differ much between functionals.", "The hull is built from a list of measured and predicted phases of these elements, in the same method. Most of those were relaxed by a learned potential and then loosely by DFT, which in a few left the potential's cell as it was.", "In our tests the cohesive energies of 22 transition metals missed by 0.4 eV per atom on average, and a compound carries its elements' errors in proportion.", "In our tests the cohesive energies of Th to Cm missed by up to 1 eV per atom.", "The states at the Fermi level are averaged over about 0.1 eV.", "The formation energy is relative to α-Np, hcp Os and diamond Si.", "Our list of phases has no other structure of this formula, so none was compared.", "A partly filled 5f shell has several states in r²SCAN, and a calculation can end in one that is up to 0.1 eV per atom above the lowest, with another gap and another ranking of the magnetic orders. In our tests, r²SCAN's volumes for metals with moments on uranium, plutonium or americium ran from 6% too small to 15% too large.", "The moments on neptunium are the spins alone, without the orbital moment, which opposes the spin and is usually as large or larger. The real moments on neptunium, and their order, may be quite different, and in many such metals they vanish.", "Neptunium has no stable isotope, so this crystal is radioactive.", "DFT can miss strong correlation in the 5f bands of neptunium, so the real states at the Fermi level may be quite different.", "r²SCAN can give a metal moments that are too large, or that the real one lacks, and can choose the wrong order."], "caution": "Some of these results are doubtful; see the notes after them.", "structure": {"cell": {"a": 4.183, "c": 9.662}, "sites": [["Np", "2a", 0, 0, 0], ["Os", "4d", 0, 0.5, 0.25], ["Si", "4e", 0, 0, 0.3699]], "relaxed_in": "r²SCAN", "before_relaxation": {"source": "a calculated one from the Materials Project", "space_group": "I4/mmm", "cell": {"a": 4.189, "c": 9.608}, "sites": [["Np", "2a", 0, 0, 0], ["Os", "4d", 0, 0.5, 0.25], ["Si", "4e", 0, 0, 0.3703]]}}, "values": {"formation_energy_eV_per_atom": -0.704, "energy_above_hull_meV_per_atom": 0, "cohesive_energy_eV_per_atom": 6.69, "band_gap_eV": 0.0, "states_at_fermi_level_per_eV_per_atom": 0.48, "unenhanced_sommerfeld_coefficient_mJ_per_K2_per_mol_of_atoms": 1.13, "density_g_per_cm3": 13.23, "volume_Å3_per_atom": 16.91, "magnetic_order": "ferromagnetic", "kind_of_order_is_decided_in_this_method": false, "net_moment_μB_per_formula_unit": 3.71, "formation_energy_with_spin_orbit_eV_per_atom": -0.681, "band_gap_with_spin_orbit_eV": 0.0, "states_at_fermi_level_with_spin_orbit_per_eV_per_atom": 0.52, "dimensions_of_bonding": 3, "is_polar": false, "nearest_neighbours_Å": {"Os–Si": 2.39, "Np–Os": 3.2}, "neighbours": {"Np": "8 Os at 3.20 Å and 8 Si at 3.21 Å [2 more Si at 3.57 Å]", "Os": "4 Si at 2.39 Å, 4 Os at 2.96 Å and 4 Np at 3.20 Å", "Si": "4 Os at 2.39 Å, 1 Si at 2.51 Å and 4 Np at 3.21 Å [1 more Np at 3.57 Å]"}, "lowest_mixture_of_other_formulas": [{"formula": "Np2Os3Si5", "space_group": "C2/c", "share_of_atoms": 0.5, "formation_energy_eV_per_atom": -0.675, "structure_is_by_analogy": true}, {"formula": "Np4Os7Si6", "space_group": "Im-3m", "share_of_atoms": 0.425, "formation_energy_eV_per_atom": -0.614, "structure_is_from": "Alexandria"}, {"formula": "Os", "share_of_atoms": 0.075}], "energy_above_that_mixture_meV_per_atom": -105}, "notes_on_the_results": {"notes": ["Opposed spins lay about as low or lower in the rougher runs, and that order may not have been relaxed in the structure by which parallel spins then gained, so the kind of order isn't decided.", "The relaxed crystal is itself among the listed phases, one from the Materials Project, and the Materials Project or the COD lists a sample in its space group."]}, "run_times": {"relaxation_and_ground_state": ["r²SCAN single point, 7 runs (spin-polarised): from 9 s (5 atoms, 128 k-points) to 1.9 min (5 atoms, 1,125 k-points) on 4 vCPUs (AMD EPYC), summing to 4.7 min.", "r²SCAN single point, 3 runs (10 atoms, spin-polarised): from 16 s (256 k-points, light settings) to 85 s (576 k-points) on 16 vCPUs, summing to 2.3 min.", "r²SCAN relaxation (5 atoms, 512 k-points, spin-polarised, 6 steps): 58 s on 4 vCPUs (AMD EPYC).", "r²SCAN relaxation, 2 runs (10 atoms, spin-polarised): 60 s (240 k-points, 6 steps) and 1.7 min (576 k-points, 4 steps) on 16 vCPUs (AMD EPYC).", "r²SCAN single point with band energies (5 atoms, 1,125 k-points, bands at 450 k-points, spin-polarised): 38 s on 16 vCPUs (AMD EPYC).", "r²SCAN single point with density of states (5 atoms, 243 k-points, 1,944-point k-mesh for the density of states, spin-polarised): 20 s on 16 vCPUs (AMD EPYC).", "r²SCAN+SOC single point with density of states (5 atoms, 243 k-points, 1,944-point k-mesh for the density of states): 1.7 min on 16 vCPUs (AMD EPYC).", "Together these used 2.4 vCPU-hours."]}}